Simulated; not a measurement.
{"formula": "GdYSe2F2", "space_group": "P4mm", "property": "refractive index and optical absorption", "method": {"name": "r²SCAN by independent particles, moved to HSE06's gap, without excitons, local fields, phonons or spin–orbit coupling", "program": "dft", "known_error": "We have no test on magnets, and in our tests on 54 other crystals with direct gaps over 1.2 eV, it missed the refractive index measured below the gap by 3% on average."}, "notes": ["In a magnet one shift for all transitions is crude, and those within an ion's own shell, which colour many such crystals, are missing. r²SCAN misplaces the f levels of Gd, so the transitions from or to them are unreliable.", "The onsets share the error of HSE06's gap. In our tests on 150 semiconductors to which it gave 1 to 4 eV, HSE06 missed the measured gap by 0.3 eV on average, and was up to about 1 eV too narrow in ionic ones.", "The remaining notes are on the crystal's structure and ground state.", "The gap in r²SCAN is typically 20 to 30% too narrow, by our tests.", "r²SCAN can choose the wrong magnetic order, or give one to a crystal that really has none."], "caution": "Some of these results are doubtful; see the notes after them.", "values": {"refractive_index_at_long_wavelengths": 2.5, "electronic_permittivity": 6.25, "refractive_index_at_589_nm": 2.72, "refractive_index_at_589_nm_by_polarisation": {"across c": 2.83, "along c": 2.48}, "birefringence_at_long_wavelengths": 0.223, "birefringence_at_589_nm": 0.356, "abbe_number": null, "onset_of_direct_absorption_at_1_per_μm_eV": 2.2, "onset_above_band_gap_eV": 0.37, "onset_of_direct_absorption_at_10_per_μm_eV": 3.02, "direct_absorption_at_589_nm_per_μm": 0.61, "efficiency_of_an_ideal_solar_cell_0.5_μm_thick_by_direct_absorption_percent": 16.9}, "structure": {"cell": {"a": 3.903, "c": 7.093}, "sites": [["Gd", "1a", 0, 0, 0], ["Y", "1b", 0.5, 0.5, 0.4316], ["Se", "1a", 0, 0, 0.5698], ["Se", "1b", 0.5, 0.5, 0.8606], ["F", "2c", 0.5, 0, 0.2189]], "relaxed_in": "r²SCAN", "starting_structure": "a calculated one from the Open Quantum Materials Database"}, "ground_state": {"method": "r²SCAN", "program": "dft", "energy_above_hull_meV_per_atom": 20, "magnetic_order": "antiferromagnetic"}, "notes_on_the_results": {"notes": ["Every transition is moved up by 0.38 eV, which makes the least direct gap 1.83 eV, as in HSE06. That is also its band gap.", "The transition across r²SCAN's least direct gap is weak: its Kane energy 2|p|²/m is 0.01 eV, as a mean over polarisations (0.02 across c and 0.00 along c). That is summed over the 2 transitions within about 0.03 eV of the lowest. The first transition at that point whose mean Kane energy is 1 eV or more lies 1.73 eV higher.", "Direct absorption that is under 1 per μm, but can still matter in a thick piece, begins at the least direct gap of 1.83 eV.", "Some polarisation reaches 1 per μm at 2.14 eV, and at 2.75 eV all of them do, a spread of 0.61 eV. By axis, it is first reached at 2.14 eV across c and 2.75 eV along c.", "Up to 9 eV, the mean ε₂, smoothed by 0.1 eV, has peaks of 1.6 at 3.0 eV and 13 at 5.9 eV.", "Light of 589 nm lies above the direct gap, so the index there is the real part of a complex one, which we haven't tested and which can change fast with the wavelength. The mean index rises by 0.1400 from 656 to 486 nm, for an Abbe number of 12.3, which doesn't count, since the crystal absorbs at or near those wavelengths.", "Sunlight (AM1.5G) offers 18.8 mA/cm² above the band gap of 1.83 eV, of which a film 500 nm thick on a mirror, with no reflection at its front, absorbs 12.1. With only the radiative loss of a perfect absorber with that gap, a film's efficiency would be 16.9%."]}, "run_times": {"this_property": ["HSE06 single point with band energies (12 atoms, 32 k-points, bands at 1 k-point, spin-polarised): 55 s on 16 vCPUs (Intel Xeon).", "PBEsol+U single point (12 atoms, 12 k-points, spin-polarised): 14 s on 4 vCPUs (Intel Xeon).", "HSE06 single point (12 atoms, 32 k-points, spin-polarised): 54 s on 16 vCPUs (Intel Xeon).", "r²SCAN single point with independent-particle optics (12 atoms, 250 k-points, 153 bands, k·p interpolation between the k-points, spin-polarised): 99 s on 16 vCPUs (Intel Xeon).", "r²SCAN single point with independent-particle optics (12 atoms, 250 k-points, 1 k-point for the optics, 51 empty bands, spin-polarised): 22 s on 16 vCPUs (AMD EPYC).", "Together these used 62 vCPU-minutes."]}}